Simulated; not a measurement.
{"property": "how strain changes a hop's barrier", "host": "4H-SiC", "formula": "SiC", "defect": "an interstitial As", "symbol": "As_i", "method": "Plane-wave PAW DFT, in a supercell of 160 sites with one k-point away from Γ, Gaussian smearing of 0.01 eV and no symmetry, at 0 K and without vibrations, dispersion or spin–orbit coupling. The starts are the lowest form and the highest saddle of the lowest path for long-range travel that a search with elastic bands had found in r²SCAN, without strain and with an older build. r²SCAN relaxed the atoms to 0.005 eV/Å without strain, and to 0.01 at each strain of the series. The saddle, to twice those forces, came from a minimum-mode search that tested its curvature and order once but not its ends, and was mostly followed by relaxations across that mode and our own Newton steps along it. HSE06 and PBEsol each moved the atoms again, without strain. Each method has its own lattice and elastic constants, and its cutoff's middle is 450 eV in r²SCAN, 390 eV in HSE06 and 390 eV in PBEsol. Each relaxed cell was searched for lower electronic states, with an open shell's net spin held. A strained one starts from the unstrained structure and magnetic order, so another form may come lower under strain. Dipoles come from the stress less the perfect supercell's, averaged over the defect's own symmetry. Charged formation energies have Kumagai and Oba's correction, with r²SCAN's static permittivity and its slope in the strain. Their dipoles take the band edge's own slope, in place of the program's estimated offset. A barrier is a plain difference of energies.", "known_error": "This kind missed its check against measurements. The main methods missed five measured migration volumes, all small, by 93% of their mean size on average. Only one was in a host with a gap, germanium, where r²SCAN has the right sign but over twice the size. No saddle's anisotropy was checked. A migration volume can depend on the supercell's size, mostly in oxides and Ge. In r²SCAN a larger supercell changed 13 of 77 migration volumes by over 10% and 0.5 Å³, with a median of 19% among those. Ten of them were among the 32 in oxides, and two among the five in Ge.", "definitions": "Strain and stress are positive in tension. The conventional cell's a lies along x and its b in the plane of x and y, and tensors are listed as xx, yy, zz, yz, xz and xy. The elastic dipole is minus the formation energy's slope in the strain, with the atoms' chemical potentials fixed. The relaxation volume is that energy's slope in the pressure, where 1 Å³ is 6.24 meV/GPa. It's the crystal's change of volume at a fixed number of sites. An atom's listed neighbours are only its nearest, and may leave out bonds that are over about a tenth longer. A charged defect's values depend on where its electrons go, and have the Fermi level tied to the valence band's top unless they name the conduction band. Where a strain splits either edge, dipoles and slopes take its mean. The barrier is the saddle's energy over the lowest form's, which needn't lie beside it, and leaves out the defect's formation. The migration dipole is the saddle's less the mean over the lowest form's orientations, and a positive migration volume means that pressure raises the barrier. Under biaxial strain the crystal is a film on the named plane with a free face, and under uniaxial stress a bar along the named direction with free sides, both by linear elasticity. Slopes are for the printed orientation under each equivalent plane or direction. The series takes at each sign the one that lowers the energy most, as if the defect could turn, and does so for the form and the saddle separately, so it gives the easiest copy of this hop, which needn't be enough for long-range travel. The barrier's slopes hold only while a strain splits the lowest form's orientations by less than kT.", "notes": ["In its lowest form the added As has taken a site of C, and the lattice nearby has made room for the C that it ousted.", "By the search, a change of spin on the way could lower the barrier.", "Another saddle on the path lay within 0.15 eV of this one, and could become the highest under strain.", "Another form lay within 0.15 eV of the lowest, and could fall below it under strain.", "Another path's top lay within 0.15 eV of this saddle, and could come lower under strain.", "This charge needn't be the stable one at a given Fermi level.", "Without strain, one such path runs only within one plane, or any equivalent one, and the search found none as low that spreads further.", "All the methods share a supercell and k-point that needn't have the host's symmetry. Where an unpaired electron has nearly equal orbitals to choose from, that can pick one or turn the dipole."], "host_crystal": {"space_group": "P6_3mc", "a_b_c_Å": {"r²SCAN": [3.078, 3.078, 10.077], "HSE06": [3.073, 3.073, 10.056], "PBEsol": [3.078, 3.078, 10.075]}, "volume_per_atom_Å3": {"r²SCAN": 10.33, "HSE06": 10.28, "PBEsol": 10.33}, "bulk_modulus_GPa": {"r²SCAN": 227, "HSE06": 233, "PBEsol": 222}, "elastic_constants_in_r²SCAN_GPa": {"C11": 524, "C12": 108, "C13": 51, "C33": 573, "C44": 172, "C66": 208}, "band_gap_eV": {"r²SCAN": 2.61, "HSE06": 3.15, "PBEsol": 2.12}, "gap_under_pressure_meV_per_GPa": {"r²SCAN": 2.2, "HSE06": 2.4, "PBEsol": 1.1}}, "lowest_form": {"charge": 1, "net_spin_μB": 2, "structure_in_r²SCAN": {"point_group_within_0.04_Å": "m", "in_words": "One As has 4 Si at 2.21 to 2.23 Å, and lies on a site of C, which in the perfect crystal has 4 neighbours at a mean 1.89 Å. One C has 1 C at 1.36 Å and 2 Si at 1.78 Å, and lies 0.69 Å from a site of C, which in the perfect crystal has 4 neighbours at a mean 1.89 Å. One C has 1 C at 1.36 Å and 2 Si at 1.75 to 1.76 Å, and lies 0.67 Å from a site of C, which in the perfect crystal has 4 neighbours at a mean 1.89 Å. The host's other largest moves are Si by 0.49 Å, Si by 0.32 Å, Si by 0.32 Å and Si by 0.31 Å. The largest moments, in μB, are 0.55 on C, 0.52 on C, 0.11 on Si and 0.10 on Si.", "nearest_atoms_Å": ["As 1.00 0.58 1.61", "C -0.92 -0.53 -0.33", "C -0.09 -0.05 -1.29", "Si -0.41 -0.24 -3.00", "Si 1.31 0.76 -0.57", "Si -2.24 0.63 -0.03", "Si -0.57 -2.25 -0.03", "Si -0.75 1.63 2.45", "Si 1.04 -1.47 2.45", "Si 2.81 1.62 2.42"]}, "Bader_charges_and_volumes_in_r²SCAN": "As -1.99 e and 22.6 Å³; C -1.53 e and 11.8 Å³; C -1.57 e and 11.8 Å³; the perfect host's C -2.89 e and 16.4 Å³; the perfect host's Si +2.89 e and 4.2 Å³", "elastic_dipole_eV": {"r²SCAN": [44.0, 36.7, 39.7, -4.7, -8.2, 6.3], "HSE06": [43.9, 36.8, 40.0, -4.7, -8.1, 6.2], "PBEsol": [41.4, 34.9, 37.9, -4.3, -7.5, 5.7]}, "relaxation_volume_Å3": {"r²SCAN": 28.3, "HSE06": 27.7, "PBEsol": 27.5}, "relaxation_volume_with_the_Fermi_level_at_the_conduction_band_Å3": {"r²SCAN": 28.7, "HSE06": 28.1, "PBEsol": 27.7}}, "saddle": {"charge": 1, "net_spin_μB": 2, "structure_in_r²SCAN": {"point_group_within_0.04_Å": "m", "in_words": "One As lies between the sites, with 2 C at 1.98 to 1.99 Å, 1 Si at 2.10 Å and 4 Si at 2.42 to 2.44 Å. One Si has 2 C at 1.76 to 1.77 Å and 1 As at 2.10 Å, and lies 0.56 Å from a site of Si, which in the perfect crystal has 4 neighbours at a mean 1.89 Å. The host's other largest moves are C by 0.51 Å and C by 0.49 Å. The largest moments, in μB, are 0.40 on As, 0.32 on C and 0.31 on C.", "nearest_atoms_Å": ["Si 0.74 -0.45 0.59", "As -0.74 0.45 -0.59", "C 2.04 -1.17 -0.36", "C 0.42 -0.24 2.32", "C 0.40 2.06 -0.50", "C -1.56 -1.36 -0.48", "Si -1.24 2.64 0.30", "Si 0.38 1.68 -2.36", "Si -2.91 -0.24 0.30", "Si -1.26 -1.16 -2.35"]}, "Bader_charges_and_volumes_in_r²SCAN": "As -0.43 e and 14.8 Å³; Si +2.61 e and 5.7 Å³", "elastic_dipole_eV": {"r²SCAN": [37.3, 36.5, 20.9, -1.1, 1.8, -0.7], "HSE06": [37.1, 36.3, 20.8, -1.0, 1.7, -0.7], "PBEsol": [35.4, 34.8, 19.6, -0.8, 1.3, -0.5]}, "relaxation_volume_Å3": {"r²SCAN": 22.3, "HSE06": 21.6, "PBEsol": 21.6}, "relaxation_volume_with_the_Fermi_level_at_the_conduction_band_Å3": {"r²SCAN": 22.6, "HSE06": 22.0, "PBEsol": 21.7}}, "hop": {"largest_moves_between_its_ends": "Si by (-0.4, -0.7, 0.0) Å", "barrier_eV": {"r²SCAN": 3.16, "HSE06": 3.09, "PBEsol": 2.47}, "migration_dipole_eV": {"r²SCAN": [-3.1, -3.8, -18.8, -1.1, 1.8, -0.7], "HSE06": [-3.3, -4.1, -19.2, -1.0, 1.7, -0.7], "PBEsol": [-2.8, -3.4, -18.4, -0.8, 1.3, -0.5]}, "migration_volume_Å3": {"r²SCAN": -6.1, "HSE06": -6.1, "PBEsol": -5.9}, "slopes_of_the_barrier": {"meV_per_%_of_biaxial_strain": {"(0 0 1)": {"r²SCAN": 35, "HSE06": 36, "PBEsol": 22}}, "meV_per_%_of_strain_under_uniaxial_stress": {"[1 0 0], [0 1 0]": {"r²SCAN": 10, "HSE06": 10, "PBEsol": 5}, "[1 1 0]": {"r²SCAN": 23, "HSE06": 23, "PBEsol": 16}}}, "classical_rates_with_an_assumed_prefactor_of_1e13_per_s": {"at_400_°C": {"log10_of_hops_per_s": {"r²SCAN": -10.7, "HSE06": -10.1, "PBEsol": -5.5}, "factor_at_1_GPa_of_pressure": {"r²SCAN": 1.9, "HSE06": 1.9, "PBEsol": 1.9}, "range_of_the_methods_in_decades": 5.2}, "at_1000_°C": {"log10_of_hops_per_s": {"r²SCAN": 0.5, "HSE06": 0.8, "PBEsol": 3.2}, "factor_at_1_GPa_of_pressure": {"r²SCAN": 1.4, "HSE06": 1.4, "PBEsol": 1.4}, "range_of_the_methods_in_decades": 2.7}}}, "agreement_of_the_methods": "Each of the defect's volumes and slopes has 3 methods. Of the 8 that aren't close to zero, they agree on every sign, and their range is a median 4% of the largest size.", "series_in_r²SCAN": {"hydrostatic_pressure": {"volume_change_%": [-1.5, 0.0, 1.5], "pressure_GPa": [3.51, 0.0, -3.3], "lowest_form": {"mean_distance_from_As_to_its_4_nearest_Si_Å": [2.206, 2.215, 2.225]}, "saddle": {"mean_distance_from_As_to_its_2_nearest_C_Å": [1.978, 1.988, 1.997]}, "barrier_eV": [3.033, 3.165, 3.291]}, "biaxial_strain_on_(0 0 1)": {"strain_%": [-2.0, -1.0, 0.0, 1.0, 2.0], "stress_GPa": [-13.58, -6.51, 0.0, 5.98, 11.45], "volume_change_per_unit_strain": 1.82, "lowest_form": {"mean_distance_from_As_to_its_4_nearest_Si_Å": [2.194, 2.205, 2.215, 2.226, 2.237]}, "saddle": {"mean_distance_from_As_to_its_2_nearest_C_Å": [1.955, 1.971, 1.988, 2.004, 2.02]}, "barrier_eV": [3.108, 3.131, 3.165, 3.199, 3.229]}, "uniaxial_stress_along_[1 0 0]_unless_another_is_named": {"strain_%": [-1.0, 0.0, 1.0], "stress_GPa": [-5.12, 0.0, 4.86], "volume_change_per_unit_strain": 0.73, "lowest_form": {"direction": ["[0 1 0]", null, "[1 0 0]"], "mean_distance_from_As_to_its_4_nearest_Si_Å": [2.211, 2.215, 2.219]}, "saddle": {"direction": ["[1 1 0]", null, "[1 0 0]"], "mean_distance_from_As_to_its_2_nearest_C_Å": [1.976, 1.988, 1.992]}, "barrier_eV": [3.228, 3.165, 3.23]}}, "run_times": ["r²SCAN relaxation and search for lower states of the perfect supercell, in the DFT code (160 atoms): 68 s on 8 vCPUs (AMD EPYC).", "r²SCAN relaxation and search for lower states, in the DFT code (161 atoms): 400 s on 8 vCPUs (AMD EPYC).", "r²SCAN relaxations and searches for lower states under strain of the perfect supercell, in the DFT code, 5 runs (160 atoms): 83 to 167 s each on 8 vCPUs (AMD EPYC).", "r²SCAN relaxations and searches for lower states under strain, in the DFT code (161 atoms): 879 s on 8 vCPUs (AMD EPYC).", "r²SCAN saddle search and search for lower states, in the DFT code (161 atoms): 766 s on 8 vCPUs (AMD EPYC).", "r²SCAN saddle searches and searches for lower states under strain, in the DFT code (161 atoms): 1,123 s on 8 vCPUs (AMD EPYC).", "HSE06 relaxation and search for lower states of the perfect supercell, in the DFT code (160 atoms): 23 s on one H100.", "HSE06 relaxation and search for lower states, in the DFT code (161 atoms): 29 s on one H200.", "HSE06 saddle search and search for lower states, in the DFT code (161 atoms): 23 s on one H200.", "PBEsol relaxation and search for lower states of the perfect supercell, in the DFT code (160 atoms): 33 s on 8 vCPUs (AMD EPYC).", "PBEsol relaxation and search for lower states, in the DFT code (161 atoms): 139 s on 8 vCPUs (AMD EPYC).", "PBEsol saddle search and search for lower states, in the DFT code (161 atoms): 158 s on 8 vCPUs (AMD EPYC)."]}